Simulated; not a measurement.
{"formula": "BiScO3", "space_group": "Pnma", "property": "Seebeck coefficient against doping and temperature", "of": {"carriers": "electrons"}, "method": {"name": "Boltzmann equation at a constant relaxation time, on r²SCAN's bands with spin–orbit coupling", "program": "The DFT code and BoltzTraP2 26.3.1", "known_error": "In our only tests with gaps over 1 eV in r²SCAN, on three oxides and TiCoSb, whose gaps reach 2.2 eV, it fell short of all 14 measured coefficients, typically by a third. Our checks add no k-points between the lines that a note describes, so a value can occasionally be off by several times what they show, above all where many bands cross near an edge, as in a supercell."}, "notes": ["Each mass is that of one parabolic band with as many electrons and the same conductivity or Seebeck coefficient.", "The values without an axis are for grains of all orientations side by side.", "While one sign of carrier conducts, the coefficient depends on how the relaxation time changes with energy, and not on its length. The second set of values has scattering in proportion to the density of states, which in doped crystals missed measurements by more, nearly always falling short, and sometimes had the wrong sign.", "Doping only moves the Fermi level in the static crystal's bands, which is crude at 10²¹ per cm³. Phonon drag and polarons are left out, and whether the crystal can be so doped or so heated isn't calculated.", "The remaining notes are on the crystal's structure and ground state.", "A crystal with this formula and space group has been made, but this one began from another, predicted structure, and needn't have the same arrangement of atoms.", "A real form can lie above another if it is made at high pressure or temperature. DFT can also misrank two forms, as r²SCAN puts rutile above anatase, and hcp Co above bcc.", "With spin–orbit coupling a gap in r²SCAN is usually too narrow, so it needn't be nearer the real one than the gap without."], "caution": "Some of these results are doubtful; see the notes after them.", "values": {"net_doping_per_cm3": [1e+18, 1e+19, 1e+20, 1e+21], "seebeck_coefficient_microvolt_per_K": {"300 K": [-657, -460, -272, -114], "600 K": [-751, -553, -356, -165], "900 K": [-786, -588, -390, -192]}, "seebeck_coefficient_with_scattering_by_density_of_states_microvolt_per_K": {"300 K": [-522, -327, -158, -70], "600 K": [-674, -476, -285, -130], "900 K": [-743, -545, -349, -168]}, "seebeck_coefficient_by_axis_microvolt_per_K": {"a": {"300 K": [-635, -439, -254, -109], "600 K": [-740, -542, -346, -159], "900 K": [-776, -578, -380, -183]}, "b": {"300 K": [-653, -456, -266, -102], "600 K": [-736, -538, -340, -147], "900 K": [-767, -568, -370, -171]}, "c": {"300 K": [-680, -482, -293, -129], "600 K": [-773, -574, -377, -184], "900 K": [-806, -608, -410, -211]}}, "conductivity_over_relaxation_time_1e18_per_ohm_m_s": {"300 K": [0.018, 0.18, 1.8, 15], "600 K": [0.015, 0.15, 1.5, 14], "900 K": [0.013, 0.13, 1.3, 12]}, "conductivity_over_relaxation_time_by_axis_1e18_per_ohm_m_s": {"a": {"300 K": [0.015, 0.14, 1.3, 10], "600 K": [0.01, 0.1, 1.0, 9.1], "900 K": [0.0085, 0.085, 0.84, 7.7]}, "b": {"300 K": [0.022, 0.22, 2.2, 18], "600 K": [0.017, 0.17, 1.7, 14], "900 K": [0.013, 0.13, 1.3, 12]}, "c": {"300 K": [0.018, 0.18, 1.8, 18], "600 K": [0.018, 0.18, 1.8, 17], "900 K": [0.017, 0.17, 1.7, 16]}}, "fermi_level_above_the_conduction_band_bottom_eV": {"300 K": [-0.12, -0.06, 0.01, 0.1], "600 K": [-0.31, -0.19, -0.07, 0.07], "900 K": [-0.53, -0.35, -0.17, 0.03]}, "conductivity_mass_in_electron_masses": {"300 K": [1.5, 1.5, 1.6, 1.8], "600 K": [1.9, 1.9, 1.9, 2.1], "900 K": [2.2, 2.2, 2.2, 2.4]}, "seebeck_mass_in_electron_masses": {"300 K": [3.6, 3.6, 3.8, 4.2], "600 K": [3.7, 3.7, 3.7, 3.5], "900 K": [3.2, 3.2, 3.2, 3.0]}, "highest_power_factor_over_relaxation_time_1e10_W_per_m_K2_s": {"300 K": 21, "600 K": 37, "900 K": 44}, "doping_at_that_power_factor_per_cm3": {"300 K": 7e+20, "600 K": 9e+20, "900 K": 1e+21}, "seebeck_coefficient_at_that_power_factor_microvolt_per_K": {"300 K": -138, "600 K": -175, "900 K": -192}, "gap_of_these_bands_eV": 2.9}, "structure": {"cell": {"a": 5.866, "b": 8.035, "c": 5.549}, "sites": [["Bi", "4c", 0.0402, 0.25, 0.4898], ["Sc", "4a", 0, 0, 0], ["O", "4c", 0.4644, 0.25, 0.6166], ["O", "8d", 0.1907, 0.555, 0.6822]], "relaxed_in": "r²SCAN", "starting_structure": "a calculated one from the Alexandria database"}, "ground_state": {"method": "r²SCAN", "program": "dft", "energy_above_hull_meV_per_atom": 36, "magnetic_order": "none"}, "notes_on_the_results": {"notes": ["The bands have a gap of 2.90 eV, against a gap of 3.38 eV without spin–orbit coupling.", "Within 0.3 eV of their bottom, the conduction bands have minima at Γ (one valley) and at a point near k = (0, 0.5, 0.42) (2 valleys, 0.02 eV higher). Here k is in the reciprocal axes of the conventional cell. Valleys with a barrier of under 15 meV between them count as one. Where two bands cross, the interpolation can make the crossing look like a valley.", "The sums count the calculated bands' states within 1.2 eV of the band edges, with BoltzTraP2's limit on the Fermi function's argument (fd._FD_XMAX) set to 60. For the second set, our script finds the mean squared velocity at each energy in bins of 0.005 meV, on up to eight randomly shifted k-meshes.", "BoltzTraP2 interpolated the bands from 798 k-points that symmetry leaves distinct, and misses further points near the edges by about 1 meV. The crystal's lattice planes lie up to 8.0 Å apart, so each k-point near a band edge was put on a line of 12 across the zone, at right angles to those planes. As a check, the sums were repeated with lines of half as many, and with a Fourier series that is smoother from one line to the next, each time with other random shifts. That changes the given tables of Seebeck coefficients and conductivities by 3% or less, with a coefficient's size taken as at least 86 μV/K and at most 500.", "The highest power factor is sought among the dopings of 10¹⁷ to 10²¹ per cm³ that give the coefficient the carriers' own sign, and leave the Fermi level within 0.5 eV of the gap. At 900 K it is still rising at one of those limits.", "The remaining notes are on the crystal's structure and ground state.", "Another structure of this formula, one from the Materials Project in space group C2/c, lies 11 meV per atom below the crystal.", "Without spin–orbit coupling, a wide gap in r²SCAN of an oxide of Bi is typically within about 10% of the measured edge of absorption."]}, "run_times": {"this_property": ["r²SCAN+SOC single point with band energies, 3 runs (20 atoms, 36 k-points): from 21 s (bands at 36 k-points) to 88 s (bands at 181 k-points) on 16 vCPUs (Intel Xeon), summing to 2.5 min.", "r²SCAN+SOC single point with band energies, 3 runs (20 atoms, 36 k-points, bands at 179 k-points): 2.1 to 7.0 min each on 16 vCPUs (Intel Xeon), summing to 12 min.", "BoltzTraP2, band interpolation and Boltzmann transport, 3 runs (20 atoms, 11 bands): from 13 s to 16 s (both of those: 798 irreducible k-points) on 4 vCPUs (Intel Xeon), summing to 43 s.", "BoltzTraP2, band interpolation and search for valleys (20 atoms, 11 bands, 267 irreducible k-points): 3 s on 4 vCPUs (AMD EPYC).", "Together these used 3.9 vCPU-hours."]}}